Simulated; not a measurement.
{"formula": "Hf6CoGa2", "space_group": "P-62m", "property": "magnetic ground state among collinear orders", "method": {"name": "r²SCAN", "program": "dft", "known_error": "On metals of V to Ni other than oxides and halides in our tests, it told rightly whether a magnet has a net moment or is an antiferromagnet in 82 of 96, made strong magnets' net moments 14% too large on average, and gave moments to 13 of 22 that have no magnetic order. Its competing phases and elements may have used one too. Put on one zero, their energies agreed within 0.13 meV per atom in nine of ten, but about one magnetic run in fifty ended in another state."}, "notes": ["The moments are spins alone, and a site's is that within a sphere whose radius is about 0.4 of its atom's shortest bond.", "The values with spin–orbit coupling rest on a further run, with no atom moved and the spins started along c. All the others leave it out.", "r²SCAN puts the magnetic metals Cr, Fe and Co too low in energy beside many of their compounds, so one that has been made can seem unstable, most of all where that element is among its competing phases."], "caution": "Some of these results are doubtful; see the notes after them.", "values": {"magnetic_order": "ferromagnetic", "kind_of_order_is_decided_in_this_method": false, "net_moment_μB_per_formula_unit": 0.36, "magnetisation_T": 0.024, "site_moments_μB": {"Co": 0.08}, "spin_polarisation_at_fermi_level_percent": -13, "with_spin_orbit": {"sizes_of_spin_moments_μB": {"Co": 0.01}, "net_spin_moment_μB_per_formula_unit": 0.02}, "without_it_on_the_same_k_points": {"sizes_of_spin_moments_μB": {"Co": 0.17}, "net_spin_moment_μB_per_formula_unit": 0.67}, "list_of_orders": [{"order": "parallel spins", "energy_meV_per_magnetic_atom": -2.9}, {"order": "no moments", "energy_meV_per_magnetic_atom": 0}]}, "structure": {"cell": {"a": 7.724, "c": 3.323}, "sites": [["Hf", "3f", 0.4011, 0, 0], ["Hf", "3g", 0.7514, 0, 0.5], ["Co", "1a", 0, 0, 0], ["Ga", "2d", "1/3", "2/3", 0.5]], "relaxed_in": "r²SCAN", "starting_structure": "a calculated one from the Materials Project"}, "ground_state": {"method": "r²SCAN", "program": "dft", "energy_above_hull_meV_per_atom": 11}, "notes_on_the_results": {"notes": ["By their coarse meshes of k-points, the list's energies can be several meV off.", "The polarisation is averaged over about 0.1 eV, and is negative since it favours the minority spin.", "The magnetic order is undecided, since the lowest states are too close to rank with confidence. One of them has no moments, and the values are for another. DFT often gives a metal weak moments that the real one lacks, so this one's may not be real.", "This is the lowest state found from five collinear starts. The list's distances and energies, per Co, are from rougher runs with fewer k-points, on the structure relaxed from parallel spins. With the two compared states relaxed and with the full k-points, the best other state lies 1.0 meV per Co higher. Most of the moment lies outside the spheres of the atoms that count as magnetic, so these energies aren't couplings between those atoms' spins.", "The moments vanish in a run with spin–orbit coupling, so the magnetic order that is given may exist only without it."]}}